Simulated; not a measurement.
{"formula": "ScMg4Ag", "space_group": "P4/mmm", "property": "orbital make-up of the electronic states", "method": {"name": "r²SCAN, with Löwdin's projections of the states", "program": "our DFT code", "known_error": "In our tests on 61 crystals, our DFT code and VASP agreed within 0.05 eV on a centre and 1 point on a share nine times in ten, but another choice of orbitals often changes a share by 10 to 60% of itself, and typically moves a centre by 0.1 eV, or by 0.3 for an early metal's d and 0.7 for a metal's p."}, "notes": ["Our DFT code projects the states on free atoms' orbitals, made orthogonal by Löwdin's method, and our own script averages over energy, so counts and shares are approximate.", "A shell's centre is the mean energy of the middle 80% of its filled states, over all its element's atoms, and its marks are the means around their 10% and 90% points. Its count includes its share of the bonds, so a formally empty shell has one too.", "Energies are from the Fermi level, and states are counted down to −12 eV, or −17 for Sc 3d. A shell may have gaps between its marks, so its centre is a mean and needn't be a level. Weight in a distant band can pull a mark far out, and the centre too.", "Densities of states are of both spins, and are converged to about 5%, except beside narrow peaks and in dips. Those at the Fermi level are averaged over about 0.1 eV, so beside a steep edge they take in its tail.", "The d shell of Sc is wide enough to take in part of the neighbours' states, so its weight in the filled states and at the Fermi level can be too high."], "caution": "Some of these results are doubtful; see the notes after them.", "values": {"filled_shells": {"Sc 3d": {"electrons_per_atom": 2.1, "centre_eV": -0.82, "lower_mark_eV": -2.4, "upper_mark_eV": -0.1}, "Ag 4d": {"electrons_per_atom": 9.9, "centre_eV": -5.41, "lower_mark_eV": -5.9, "upper_mark_eV": -4.8}}, "states_at_the_fermi_level_per_eV_per_atom": 0.55, "mean_states_per_eV_per_atom_in_ranges_from_the_fermi_level": {"−1.5 to 0 eV": 0.52, "−0.3 to 0 eV": 0.64, "0 to 0.3 eV": 0.46, "0 to 1.5 eV": 0.45}, "shares_at_the_fermi_level_percent": {"Sc 3d": 48, "Ag 4d": 1, "the rest": 51}, "states_at_the_fermi_level_per_eV_per_atom_of_its_element": {"Sc 3d": 1.59, "Ag 4d": 0.022}}, "structure": {"cell": {"a": 3.331, "c": 11.492}, "sites": [["Sc", "1a", 0, 0, 0], ["Mg", "2g", 0, 0, 0.3603], ["Mg", "2h", 0.5, 0.5, 0.1849], ["Ag", "1d", 0.5, 0.5, 0.5]], "relaxed_in": "r²SCAN", "starting_structure": "a calculated one from the Alexandria database"}, "ground_state": {"method": "r²SCAN", "program": "our DFT code", "energy_above_hull_meV_per_atom": 20, "magnetic_order": "antiferromagnetic", "kind_of_order_is_decided_in_this_method": false}, "notes_on_the_results": {"notes": ["Within 1.5 eV of the Fermi level the density of states, per eV and atom and averaged over about 0.1 eV, is highest (0.67) at −0.20 eV. Within 1.5 eV of the Fermi level it is lowest (0.34) at +0.40 eV.", "The rest of the states lies in shells that aren't named, such as most elements' outer s, or in no orbital, as between the atoms. At the Fermi level it is so large that the named shells are a poor description. Most metals' empty p shells aren't projected on, so their neighbours' counts and shares take in part of that weight.", "The remaining notes are on the crystal's structure and ground state.", "The crystal lies 20 meV per atom above another structure of this formula, one built by analogy in space group Cmmm.", "The magnetic order is undecided, since the lowest states are too close to rank with confidence. DFT often gives a metal weak moments that the real one lacks, so this one's may not be real."]}, "run_times": {"this_property": ["Our DFT code, r²SCAN single point with density of states (12 atoms, 363 k-points, 1,200-point k-mesh for the density of states, spin-polarised): 29 s on 16 vCPUs (AMD EPYC)."]}}